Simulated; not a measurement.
{"formula": "Sc9Al3O2", "space_group": "P-3m1", "property": "orbital make-up of the electronic states", "method": {"name": "r²SCAN, with Löwdin's projections of the states", "program": "our DFT code", "known_error": "In our tests on 61 crystals, our DFT code and VASP agreed within 0.05 eV on a centre and 1 point on a share nine times in ten, but another choice of orbitals often changes a share by 10 to 60% of itself, and typically moves a centre by 0.1 eV, or by 0.3 for an early metal's d and 0.7 for a metal's p."}, "notes": ["Our DFT code projects the states on free atoms' orbitals, made orthogonal by Löwdin's method, and our own script averages over energy, so counts and shares are approximate.", "A shell's centre is the mean energy of the middle 80% of its filled states, over all its element's atoms, and its marks are the means around their 10% and 90% points. Its count includes its share of the bonds, so a formally empty shell has one too.", "What a shell has below the lowest energy that is counted, as in the 2s bands of N, O and F, is left out, so its count can be short.", "Energies are from the Fermi level, and states are counted down to −12 eV. A shell may have gaps between its marks, so its centre is a mean and needn't be a level. Weight in a distant band can pull a mark far out, and the centre too.", "Densities of states are of both spins, and are converged to about 5%, except beside narrow peaks and in dips. Those at the Fermi level are averaged over about 0.1 eV, so beside a steep edge they take in its tail.", "The rest of the states lies in shells that aren't named, such as most elements' outer s, or in no orbital, as between the atoms. Most metals' empty p shells aren't projected on, so their neighbours' counts and shares take in part of that weight.", "The d shell of Sc is wide enough to take in part of the neighbours' states, so its weight in the filled states and at the Fermi level can be too high."], "caution": "The crystal's structure or ground state is in some doubt; see the notes after the results.", "values": {"filled_shells": {"Sc 3d": {"electrons_per_atom": 1.8, "centre_eV": -1.63, "lower_mark_eV": -5.9, "upper_mark_eV": -0.2}, "Al 3p": {"electrons_per_atom": 2.8, "centre_eV": -2.06, "lower_mark_eV": -3.5, "upper_mark_eV": -1.1}, "O 2p": {"electrons_per_atom": 4.9, "centre_eV": -6.98, "lower_mark_eV": -7.5, "upper_mark_eV": -6.1}}, "states_at_the_fermi_level_per_eV_per_atom": 0.62, "mean_states_per_eV_per_atom_in_ranges_from_the_fermi_level": {"−1.5 to 0 eV": 0.65, "−0.3 to 0 eV": 0.65, "0 to 0.3 eV": 0.65, "0 to 1.5 eV": 1.0}, "shares_at_the_fermi_level_percent": {"Sc 3d": 89, "Al 3p": 2, "O 2p": 1, "the rest": 8}, "states_at_the_fermi_level_per_eV_per_atom_of_its_element": {"Sc 3d": 0.85, "Al 3p": 0.071, "O 2p": 0.045}}, "structure": {"cell": {"a": 6.226, "c": 7.624}, "sites": [["Sc", "3e", 0.5, 0, 0], ["Sc", "6i", 0.1663, 0.8337, 0.333], ["Al", "1a", 0, 0, 0], ["Al", "2d", "1/3", "2/3", 0.6658], ["O", "2d", "1/3", "2/3", 0.1614]], "relaxed_in": "r²SCAN", "starting_structure": "a calculated one from the Alexandria database"}, "ground_state": {"method": "r²SCAN", "program": "our DFT code", "energy_above_hull_meV_per_atom": 18, "magnetic_order": "ferromagnetic"}, "notes_on_the_results": {"notes": ["Within 1.5 eV of the Fermi level the density of states, per eV and atom and averaged over about 0.1 eV, is highest (1.40) at +1.20 eV. Within 1.5 eV of the Fermi level it is lowest (0.27) at −0.75 eV.", "The remaining notes are on the crystal's structure and ground state.", "DFT often gives a metal weak moments that the real one lacks, so this one's may not be real."]}, "run_times": {"this_property": ["Our DFT code, r²SCAN single point with density of states (14 atoms, 245 k-points, 1,296-point k-mesh for the density of states, spin-polarised): 35 s on 16 vCPUs (AMD EPYC)."]}}